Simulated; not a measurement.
{"formula": "Ba3Pd7Pt2", "space_group": "R-3m", "property": "optical response and colour of a metal", "method": {"name": "r²SCAN", "program": "dft", "known_error": "In our tests on 21 metals, its reflectance near 633 nm missed the measured one by 4 percentage points in the median, but by 19 to 28 in copper, TiN and AuAl₂, and in an earlier test by 38 in VN."}, "notes": ["The spectrum is that of independent particles, without local fields or spin–orbit coupling. The free electrons' damping isn't calculated, but taken as 0.1 eV. The transitions between bands are smeared by 0.1 eV, and their lifetimes, which would smooth peaks and dips, are left out.", "A reflectance is a flat surface's at normal incidence, and the colour is that of its mirror reflection in daylight. They and ε are means over polarisations. The film is free-standing and has that mean ε, and the sunlight is AM1.5G. The sphere is far smaller than the wavelength, and a value for a range is a mean over photon energy.", "The lowest plasmon is taken as the first energy at which ε₁ rises through zero with an ε₂ under 2, or under 5 if that zero is sharp. The strongest peak of energy loss can lie far higher. Over 8 eV ε₁ often grazes zero, so the plasmon can be many eV wide, and another zero could have counted. Its energy hasn't been tested against measurement."], "structure": {"cell": {"a": 5.649, "c": 26.706}, "sites": [["Ba", "3a", 0, 0, 0], ["Ba", "6c", 0, 0, 0.1388], ["Pd", "3b", 0, 0, 0.5], ["Pd", "18h", 0.1661, 0.8339, 0.2529], ["Pt", "6c", 0, 0, 0.3326]], "relaxed_in": "r²SCAN", "starting_structure": "a calculated one from the Alexandria database"}, "values": {"unscreened_plasma_energy_of_free_electrons_eV": 1.86, "least_unscreened_plasma_energy_over_polarisations_eV": 1.73, "polarisation_of_plasmon_and_onset": "along c", "lowest_plasmon_eV": 23.87, "interband_onset_eV": null, "reflectance_percent": {"450 nm": 51, "550 nm": 55, "633 nm": 51, "650 nm": 51}, "permittivity_at_633_nm": {"ε1": 3.0, "ε2": 21}, "interband_ε2": {"0.5 eV": 34, "0.75 eV": 27, "1 eV": 37, "1.25 eV": 27, "1.5 eV": 28, "2 eV": 21, "3 eV": 14, "5 eV": 6.5}, "colour_CIELAB": {"L*": 78, "a*": -2, "b*": 3, "C*": 4}, "sunlight_absorbed_by_an_opaque_piece_percent": 46, "daylight_through_a_10_nm_film_percent": 22, "width_of_hyperbolic_range_eV": 0.0, "absorption_of_a_small_sphere_in_water_um2_per_um3": {"400 to 700 nm": 14, "700 to 1350 nm": 4.8}, "mean_interband_ε2_from_800_to_2500_nm": 30}, "ground_state": {"method": "r²SCAN", "program": "dft", "energy_above_hull_meV_per_atom": 57, "magnetic_order": "none"}, "notes_on_the_results": {"notes": ["The free electrons' plasma energy is 1.86 eV (1.7 across c and 2.1 along c). The plasmon is given for light polarised along c, where the crystal conducts best. That polarisation's ε₁ first rises through zero at 0.42 eV, but with an ε₂ of 37 that is too damped to count as a plasmon. The lowest zero that is sharp, or has little loss, is the plasmon at 23.87 eV.", "Up to 8 eV, the mean ε₂ of the transitions between bands has a local peak of 37 at 1.0 eV. For light polarised along c, the ε₂ of the transitions between bands is already over 1 at 0.3 eV, the lowest energy that is looked at, so no onset is given. A clear window, in which it stays under 1 just above the plasmon, is looked for only where the plasmon lies under 5 eV.", "At 633 nm, by axis, ε is 7.8 + 16i across c and −6.6 + 31i along c. Depending on the polarisation, it reflects 45% across c and 64% along c, a contrast of 20 points by the unrounded values.", "The absorption of a small sphere of it in water has no strong, clear peak between 0.5 and 5 eV, but rises to 77 μm² per μm³ by 5 eV. The sphere's plasmon needs ε₁ near −3.5 and a small ε₂.", "From 1.64 eV to 3.05 eV, ε₁ is negative for one polarisation and positive for another, and that is the widest of several such stretches. But to count as hyperbolic it has to be larger in size than ε₂ in both, and no such range is 0.05 eV wide. Within that stretch it comes nearest at 2.13 eV, where ε is 7.4 + 20i across c and −9.8 + 26i along c."]}, "run_times": {"this_property": ["r²SCAN single point with independent-particle optics (12 atoms, 256 k-points, 228 bands, k·p interpolation between the k-points): 3.9 min on 4 vCPUs (Intel Xeon)."]}}